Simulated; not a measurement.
{"formula": "NiCr7O12", "space_group": "R3c", "property": "magnetic ground state among collinear orders", "method": {"name": "r²SCAN+U (U = 2.4 eV on Ni and 1 eV on Cr)", "program": "dft", "known_error": "On oxides and halides with a U in our tests, it told rightly whether a magnet has a net moment or is an antiferromagnet in 158 of 184, missed measured ordered moments by 0.3 μB on average, and gave an order to 10 of 11 that really have none. Its competing phases and elements may have used any of our builds. Put on one zero, their energies agreed within 0.13 meV per atom in nine of ten, but about one magnetic run in fifty ended in another state."}, "notes": ["The moments are spins alone, and a site's is that within a sphere whose radius is about 0.4 of its atom's shortest bond.", "A label such as Cr1 counts that element's sites, in the structure's order.", "The polarisation is averaged over about 0.1 eV.", "Moments that are too large can reverse the polarisation's sign, as they do in iron."], "caution": "Some of these results are doubtful; see the notes after them.", "values": {"magnetic_order": "ferrimagnetic", "kind_of_order_is_decided_in_this_method": false, "net_moment_μB_per_formula_unit": 2.81, "magnetisation_T": 0.17, "site_moments_μB": {"Ni": [1.57, -1.57], "Cr1": [2.39, 2.36], "Cr2": {"from": -2.36, "to": 2.33}, "Cr3": {"from": -2.34, "to": 2.34}, "O2": [0.04, -0.04, 0.02, -0.02], "O3": {"from": -0.11, "to": 0.06}}, "spin_polarisation_at_fermi_level_percent": 23, "list_of_orders": [{"order": "the ground state's order (spins opposed in half of the Cr1–Ni pairs at 2.69 Å, all of the Cr2–Cr3 pairs at 2.71 Å, half of the Cr3–Ni pairs at 2.90 Å, 1/3 of the Cr1–Cr3 pairs at 3.61 Å, half of the Cr2–Ni pairs at 3.63 Å and 1/3 of the Cr2–Cr2 pairs at 3.66 Å)", "energy_meV_per_magnetic_atom": -2.5}, {"order": "spins opposed in none of the Cr1–Ni pairs at 2.69 Å, 1/3 of the Cr2–Cr3 pairs at 2.71 Å, none of the Cr3–Ni pairs at 2.90 Å, none of the Cr1–Cr3 pairs at 3.61 Å, 1/3 of the Cr2–Ni pairs at 3.63 Å and 1/3 of the Cr2–Cr2 pairs at 3.66 Å", "energy_meV_per_magnetic_atom": -2.5}, {"order": "spins opposed in half of the Cr1–Ni pairs at 2.69 Å, all of the Cr2–Cr3 pairs at 2.71 Å, none of the Cr3–Ni pairs at 2.90 Å, half of the Cr1–Cr3 pairs at 3.61 Å, all of the Cr2–Ni pairs at 3.63 Å and half of the Cr2–Cr2 pairs at 3.66 Å", "energy_meV_per_magnetic_atom": -1.8}, {"order": "Cr opposed to Ni (spins opposed in all of the Cr1–Ni pairs at 2.69 Å, none of the Cr2–Cr3 pairs at 2.71 Å, all of the Cr3–Ni pairs at 2.90 Å, none of the Cr1–Cr3 pairs at 3.61 Å, all of the Cr2–Ni pairs at 3.63 Å and none of the Cr2–Cr2 pairs at 3.66 Å)", "energy_meV_per_magnetic_atom": -1.5}, {"order": "parallel spins", "energy_meV_per_magnetic_atom": 0}]}, "structure": {"cell": {"a": 9.932, "c": 13.57}, "sites": [["Ni", "6a", 0, 0, 0.0003], ["Cr", "6a", 0, 0, 0.1974], ["Cr", "18b", 0.0003, 0.5009, 0.0039], ["Cr", "18b", 0.0012, 0.5001, 0.7004], ["O", "18b", 0.0004, 0.3471, 0.6023], ["O", "18b", 0.0142, 0.1856, 0.4342], ["O", "18b", 0.1551, -0.0015, 0.1042], ["O", "18b", 0.1681, 0.4867, 0.4352]], "relaxed_in": "r²SCAN+U (U = 2.4 eV on Ni and 1 eV on Cr)", "starting_structure": "a calculated one from the Open Quantum Materials Database"}, "ground_state": {"method": "r²SCAN+U", "program": "dft", "energy_above_hull_meV_per_atom": 23}, "notes_on_the_results": {"notes": ["By their coarse meshes of k-points, the list's energies can be several meV off.", "The magnetic order is undecided, since the lowest states are too close to rank with confidence. One of them has a net moment of 16.0 μB per formula unit, and the values are for another. Spins are opposed in all of the Cr2–Cr3 pairs at 2.67 Å and in half of the Cr1–Ni pairs at 2.67 Å.", "This is the lowest state found from 85 collinear starts. The list's distances and energies, per Ni or Cr atom, are from rougher runs with fewer k-points, on the structure relaxed from parallel spins. With the two compared states relaxed and with the full k-points, this state lies 10.9 meV per Ni or Cr atom below parallel spins. The list leaves out further states, from −0.9 up.", "In its magnetic order, a distortion shifts atoms by up to 0.03 Å, which is averaged out in the structure that is given. Before that averaging, half of Ni has 6 O at 1.99 to 2.11 Å and half has 6 O at 1.98 to 2.12 Å; 2/3 of Cr2 has 6 O at 1.95 to 2.02 Å, 1/6 has 6 O at 1.94 to 2.02 Å and 1/6 has 6 O at 1.95 to 2.02 Å; 2/3 of Cr3 has 6 O at 1.93 to 2.03 Å, 1/6 has 6 O at 1.94 to 2.04 Å and 1/6 has 6 O at 1.94 to 2.02 Å.", "The electrons with a U may settle in several states, and this is the lowest that a search found in this cell.", "The ground state's Fermi level lies about 0.2 eV below a gap of about 2.4 eV, with 2 holes between them for every 40 atoms. A functional without exact exchange, or a high symmetry, can spread out a carrier that the real crystal traps. The minority spin has a gap of 0.11 eV, with the Fermi level within 0.05 eV of its upper edge.", "The crystal comes out as a metal with its U, which suits insulators: a U favours moments, and an order of charges or orbitals that would open a gap can be missed."]}}